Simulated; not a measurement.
{"formula": "La3OsCl3", "space_group": "P2_1/m", "property": "relaxed structure and formation energy", "method": {"name": "r²SCAN+rVV10", "program": "our DFT code"}, "notes": ["The values with spin–orbit coupling rest on a further run, with no atom moved. All the others leave it out. In our tests on six compounds, our DFT code and VASP differed by 0.01 eV per atom on average in the coupling's effect on the formation energy.", "The hull is built from a list of measured and predicted phases of these elements, in the same method. Most of those were relaxed by a learned potential and then loosely by DFT, which in a few left the potential's cell as it was.", "In our tests the cohesive energies of 22 transition metals missed by 0.4 eV per atom on average, and a compound carries its elements' errors in proportion.", "A label such as La1 counts that element's sites, in the structure's order.", "The formation energy is relative to double hcp La, hcp Os and Cl₂ molecules."], "caution": "Some of these results are doubtful; see the notes after them.", "structure": {"cell": {"a": 8.721, "b": 4.244, "c": 11.643, "beta": 97.25}, "sites": [["La", "2e", 0.1, 0.25, 0.3869], ["La", "2e", 0.1506, 0.25, 0.8593], ["La", "2e", 0.6467, 0.25, 0.3627], ["Os", "2e", 0.1337, 0.25, 0.6375], ["Cl", "2e", 0.0895, 0.25, 0.1193], ["Cl", "2e", 0.6204, 0.25, 0.6225], ["Cl", "2e", 0.6178, 0.25, 0.1082]], "relaxed_in": "r²SCAN+rVV10", "before_relaxation": {"source": "a calculated one from the Alexandria database", "space_group": "P2_1/m", "cell": {"a": 8.923, "b": 4.293, "c": 11.908, "beta": 94.45}, "sites": [["La", "2e", 0.1, 0.25, 0.3861], ["La", "2e", 0.137, 0.25, 0.8516], ["La", "2e", 0.6609, 0.25, 0.3719], ["Os", "2e", 0.1244, 0.25, 0.6312], ["Cl", "2e", 0.0898, 0.25, 0.1159], ["Cl", "2e", 0.6091, 0.25, 0.6205], ["Cl", "2e", 0.641, 0.25, 0.1223]]}}, "values": {"formation_energy_eV_per_atom": -1.762, "energy_above_hull_meV_per_atom": 0, "cohesive_energy_eV_per_atom": 5.37, "band_gap_eV": 0.0, "states_at_fermi_level_per_eV_per_atom": 0.12, "unenhanced_sommerfeld_coefficient_mJ_per_K2_per_mol_of_atoms": 0.27, "density_g_per_cm3": 5.54, "volume_Å3_per_atom": 30.54, "magnetic_order": "none", "formation_energy_with_spin_orbit_eV_per_atom": -1.751, "band_gap_with_spin_orbit_eV": 0.0, "states_at_fermi_level_with_spin_orbit_per_eV_per_atom": 0.12, "dimensions_of_bonding": 3, "is_polar": false, "nearest_neighbours_Å": {"La–Os": 2.57, "La–Cl": 2.92}, "neighbours": {"La1": "3 Os (1 at 2.90 and 2 at 2.93 Å), 3 Cl (1 at 3.11 and 2 at 3.24 Å) and 7 La at 3.93 to 4.03 Å", "La2": "1 Os at 2.57 Å and 5 Cl (2 at 2.92, 2 at 3.01 and 1 at 3.14 Å)", "La3": "2 Os at 2.86 Å, 4 Cl (1 at 2.94, 1 at 3.06 and 2 at 3.17 Å) and 5 La (3 at 3.93 and 2 at 4.03 Å)", "Os": "6 La at 2.57 to 2.93 Å [octahedron, uneven bonds, angles 85 to 96°]", "Cl1": "4 La (2 at 3.01, 1 at 3.11 and 1 at 3.14 Å)", "Cl2": "5 La (1 at 3.06, 2 at 3.17 and 2 at 3.24 Å)", "Cl3": "3 La (2 at 2.92 and 1 at 2.94 Å)"}, "lowest_mixture_of_other_formulas": [{"formula": "La6OsCl11", "space_group": "C2/m", "share_of_atoms": 0.675, "formation_energy_eV_per_atom": -2.427, "structure_is_by_analogy": true}, {"formula": "La7Os3", "space_group": "Pnma", "share_of_atoms": 0.245, "formation_energy_eV_per_atom": -0.163, "structure_is_by_analogy": true}, {"formula": "La2Os2Cl", "space_group": "P6_3/mmc", "share_of_atoms": 0.079, "formation_energy_eV_per_atom": -0.889, "structure_is_by_analogy": true}], "energy_above_that_mixture_meV_per_atom": -13}, "notes_on_the_results": {"notes": ["DFT reaches this structure both by itself and after a learned potential has taken the relaxation's first steps. No distortion of lower symmetry was looked for, except any that an order of spins or orbitals brings, so the crystal may be unstable against one.", "The states at the Fermi level are averaged over about 0.1 eV. Its bands overlap so little that this average may be what gives it most of them, so they and the Sommerfeld coefficient are only rough.", "Through its 3 Cl, La1 shares an edge with 1 La, and corners with 9 La (La–Cl–La 79 to 178°). Through its 5 Cl, La2 shares edges with 4 La, and corners with 5 La (La–Cl–La 81 to 169°). Through its 4 Cl, La3 shares edges with 3 La, and corners with 8 La (La–Cl–La 79 to 178°). That count leaves out Os.", "Another structure of this formula, one built by analogy with a form of Pr₃OsBr₃, in space group I4_132, lies 2 meV per atom above the crystal, which counts as a tie, and its volume is about 2% smaller.", "No lower state came from starting with parallel or opposed spins.", "Any gap is under 0.05 eV, as the valence and conduction bands touch or nearly do.", "With spin–orbit coupling it has no gap, as the valence and conduction bands overlap by at least 0.02 eV. Without it there is none, as they overlap by at least 0.02 eV. The two overlaps come from different k-points, so a change in them needn't all be the coupling's.", "Its bands, in r²SCAN+rVV10, touch or overlap only slightly, and that functional can close a real gap."], "on_the_method": {"known_error": "On compounds with a large volume per atom in our tests, it missed measured formation enthalpies by 0.06 eV per atom and volumes by 1.7% on average. Its competing phases and elements may have used any of our builds. Put on one zero, their energies agreed within 0.13 meV per atom in nine of ten, but about one magnetic run in fifty ended in another state."}}, "run_times": {"relaxation_and_ground_state": ["The learned potential PET-MAD, first guess at the structure, which DFT may not use (14 atoms): 17 s on 4 vCPUs (AMD EPYC).", "Our DFT code, r²SCAN+rVV10 single point, 2 runs (14 atoms, 24 k-points, spin-polarised): 40 to 54 s each on 4 vCPUs (Intel Xeon).", "Our DFT code, r²SCAN+rVV10 single point, 14 runs: from 8 s (14 atoms, 96 k-points, light settings) to 48 s (28 atoms, 42 k-points, spin-polarised, light settings) on 16 vCPUs, summing to 5.2 min.", "Our DFT code, r²SCAN+rVV10 relaxation, 2 runs (14 atoms): 8 s (24 k-points, 6 steps) and 23 s (100 k-points, 7 steps) on 16 vCPUs (AMD EPYC).", "Our DFT code, r²SCAN+rVV10 single point with band energies, 4 runs (14 atoms, 120 k-points): from 13 s to 35 s (both of those: bands at 60 k-points) on 16 vCPUs, summing to 94 s.", "Our DFT code, r²SCAN+rVV10 single point with density of states (14 atoms, 48 k-points, 384-point k-mesh for the density of states): 50 s on 16 vCPUs (Intel Xeon).", "Our DFT code, r²SCAN+rVV10+SOC single point with density of states (14 atoms, 48 k-points, 384-point k-mesh for the density of states): 8.1 min on 16 vCPUs (Intel Xeon).", "Our DFT code, r²SCAN+rVV10+SOC single point with band energies (14 atoms, 48 k-points, bands at 16 k-points): 39 s on 16 vCPUs (AMD EPYC).", "Together these used 4.6 vCPU-hours."]}}